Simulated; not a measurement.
{"formula": "ZrTiO4", "space_group": "P2/c", "property": "point defect", "of": {"defect": "Ti on Zr's site"}, "method": {"name": "HSE06 supercell at one k-point, with the atoms held where r²SCAN left them after a search in PBEsol, and corrected for its size", "program": "VASP 6.6.1, with our DFT code for the band gap and the permittivities, and pydefect 0.10.1 for the correction"}, "notes": ["Charges from +4 to −2 were calculated, in a supercell of 96 atoms whose images lie 10.4 Å apart. There, at one mean-value k-point, away from Γ, VASP relaxed 23 defect structures with PBEsol, and then, with r²SCAN, the best at each charge that the defect held. A relaxation stops, often at its first step in the second functional, once it is predicted to gain under 4 meV more in the first or 8 meV in the second, and that gain is counted. One that runs out of steps may have up to 50 meV left. The size correction (after Kumagai and Oba) uses a static permittivity of 20 to 43 by axis.", "Where Ti has a partly filled d or f shell, its levels are less sure, since its structures and spins come from semilocal functionals, and a hybrid too can misplace such a shell.", "An electron that might trap itself beside it wasn't sought. Only the nearest neighbours are listed, so longer bonds may be left out.", "In such a compound of Ti, HSE06's gap may be too wide as well as too narrow, and the levels' depths err with it.", "The remaining notes are on the crystal's structure and ground state.", "In a wide-gap oxide of Ti, V, Nb, Ta, Mo or W, the gap in r²SCAN is typically 0 to 15% below the measured edge of absorption, by our tests."], "caution": "Some of these results are doubtful; see the notes after them.", "values": {"host_band_gap_eV": 4.74, "stable_charges": null, "transition_levels": [{"charges": "+3/0", "above_valence_band_eV": null, "below_conduction_band_eV": null}, {"charges": "0/-1", "above_valence_band_eV": 3.33, "below_conduction_band_eV": 1.42}]}, "structure": {"cell": {"a": 4.901, "b": 5.186, "c": 5.047, "beta": 97.34}, "sites": [["Zr", "2e", 0, 0.237, 0.25], ["Ti", "2f", 0.5, 0.6948, 0.25], ["O", "4g", 0.239, 0.0776, 0.5915], ["O", "4g", 0.2558, 0.4355, 0.9941]], "relaxed_in": "r²SCAN", "starting_structure": "a calculated one from the Alexandria database"}, "ground_state": {"method": "r²SCAN", "program": "our DFT code", "energy_above_hull_meV_per_atom": 5, "magnetic_order": "none"}, "notes_on_the_results": {"notes": ["VASP then ran HSE06 on eight of the defect's structures and on the perfect cell, with the atoms held. Those are the states that were stable in r²SCAN or might become so, with any other spin that lay lowest in PBEsol but that neither of the two could hold, and the hybrid hasn't tested any other charge. The valence-band top is the perfect cell's highest level, moved by r²SCAN's step from its k-point to the true top, and the gap of 4.7 eV is HSE06's by our DFT code.", "The study in r²SCAN has these doubts. The closed shell at a charge of +2 came out unstable beside a stable open one, from whose structure it wasn't started. So a lower form or spin of it may have been missed, and its energy and levels aren't settled. The hybrid ran only on its structures, so a level beside a charge of +2 isn't settled here either.", "As the Fermi level rises through the gap, the defect's charge seems to go from +3 to 0, then −1. (+3/0) isn't settled, and came out 0.93 eV above the valence-band top and 3.82 eV below the conduction-band bottom. It takes more than one electron at once (negative U), and there the charge +2 lies 0.43 eV higher and +1 lies 0.27 eV higher. (0/−1) lies 3.33 eV above the valence-band top and 1.42 eV below the conduction-band bottom.", "Counting from the valence-band top, the study from r²SCAN's energies, in the same gap, has (+3/0) at 0.83 eV; (0/−1) at 3.65 eV. Not all of that study's levels are settled.", "At a charge of 0, it has 6 O at 1.94 to 2.08 Å, where Zr had 8 O at 2.12 to 2.36 Å (of which 2 O are now 2.66 to 2.73 Å away). At a charge of −1, with one unpaired electron and 94% of the atoms' spin on one Ti, it has 7 O at 2.03 to 2.54 Å, where Zr had 8 O at 2.12 to 2.36 Å (of which 1 O is now 2.64 Å away). At a charge of +3, with one unpaired electron and 82% of the atoms' spin on two O, it has 6 O at 1.88 to 2.14 Å, where Zr had 8 O at 2.12 to 2.36 Å (of which 2 O are now 2.56 to 2.88 Å away), and lies 0.6 Å off the site, and one O atom has moved 1.4 Å off its site, and two O have formed a bond of 1.35 Å.", "In HSE06 some of the charge is in a band at a charge of +4 and −2, so those are left out.", "At a charge of +3, HSE06 leaves a force of 1.7 eV/Å, net of any in the perfect cell, on an atom, so that state might gain up to some tenths of an eV by relaxing.", "These further numbers aren't settled. A state at a charge of −2 isn't counted, since some of the charge is in a band. If it is counted, then by HSE06's own states, at +4, +3, +2, +1, 0, −1 and −2, (−1/−2) lies 0.03 eV below the conduction-band bottom. The energy of so spread an electron depends on the cell. At its one k-point, the perfect crystal's lowest empty level lies 0.00 eV above the conduction-band bottom, and the electron gains up to 0.13 eV by exchange with itself."], "on_the_method": {"known_error": "This sort of defect wasn't checked systematically, but donors' levels deeper than 0.1 eV were 0.3 eV from measured ones on average, and anion vacancies' 0.5 eV."}}, "run_times": {"this_property": ["Our DFT code, r²SCAN single point (12 atoms, 90 k-points): 8 s on 4 vCPUs (AMD EPYC).", "Our DFT code, HSE06 single point with band energies (12 atoms, 40 k-points, bands at 6 k-points): 50 s on 16 vCPUs (AMD EPYC).", "Our DFT code, r²SCAN single point with band energies (12 atoms, 160 k-points, bands at 4 k-points): 12 s on 4 vCPUs (AMD EPYC).", "Our DFT code, r²SCAN DFPT Γ-point phonons, permittivity and Born charges with their ground state (12 atoms, 90 k-points, further k-points of its own for the field's response): 20 s on 16 vCPUs (AMD EPYC).", "pydefect, finite-size charge corrections, 41 runs: 2 to 7 s each on 4 vCPUs, summing to 2.3 min.", "Its runs, timed or not, include those on the perfect crystal, and the semilocal search for the defect's structures."]}}